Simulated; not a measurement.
{"formula": "K2ZrO3", "space_group": "Pnma", "property": "band gap", "method": {"name": "HSE06, without phonons or spin–orbit coupling, but for the values that name the coupling", "program": "dft"}, "structure": {"cell": {"a": 5.882, "b": 10.449, "c": 6.955}, "sites": [["K", "8d", 0.2337, 0.0857, 0.1135], ["Zr", "4c", 0.2774, 0.25, 0.6585], ["O", "4c", 0.3419, 0.25, 0.3899], ["O", "8d", 0.0149, 0.1214, 0.7293]], "relaxed_in": "r²SCAN", "starting_structure": "a measured one from the Crystallography Open Database"}, "values": {"band_gap_eV": 5.29, "gap_type": "direct", "valence_top_at": "Γ", "conduction_bottom_at": "Γ", "least_direct_gap_eV": 5.29, "band_gap_with_spin_orbit_eV": 5.28}, "ground_state": {"method": "r²SCAN", "program": "dft", "energy_above_hull_meV_per_atom": 0, "band_gap_eV": 4.38, "magnetic_order": "none"}, "notes_on_the_results": {"notes": ["The gap with spin–orbit coupling is HSE06's, less the 0.01 eV that the coupling takes from the gap in r²SCAN on this structure."], "on_the_method": {"known_error": "In our tests on crystals other than halides to which it gave 4 to 6 eV, HSE06 missed 14 measured band gaps by 0.4 eV on average, nearly always too narrow, and 28 edges of absorption by as much, either way."}}, "run_times": {"this_property": ["HSE06 single point with band energies (24 atoms, 18 k-points, bands at 6 k-points): 32 s on 16 vCPUs (AMD EPYC).", "r²SCAN+SOC single point with band energies (24 atoms, 24 k-points, with a search for the band edges over many further k-points): 22 s on 16 vCPUs (AMD EPYC).", "Together these used 14 vCPU-minutes.", "Of these, the runs added for a study of the band edges with spin–orbit coupling (methods run: r²SCAN+SOC) used 5.9 vCPU-minutes.", "A calculation may also rest on runs that weren't added for it."]}}